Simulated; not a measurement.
{"formula": "ScSe", "space_group": "P6_3/mmc", "property": "optical response and colour of a metal", "method": {"name": "r²SCAN", "program": "dft", "known_error": "In our tests on 21 metals, its reflectance near 633 nm missed the measured one by 4 percentage points in the median, but by 19 to 28 in copper, TiN and AuAl₂, and in an earlier test by 38 in VN."}, "notes": ["The spectrum is that of independent particles, without local fields or spin–orbit coupling. The free electrons' damping isn't calculated, but taken as 0.1 eV. The transitions between bands are smeared by 0.1 eV, and their lifetimes, which would smooth peaks and dips, are left out.", "A reflectance is a flat surface's at normal incidence, and the colour is that of its mirror reflection in daylight. They and ε are means over polarisations. The film is free-standing and has that mean ε, and the sunlight is AM1.5G. The sphere is far smaller than the wavelength, and a value for a range is a mean over photon energy. The dip is the lowest clear local minimum from 390 to 750 nm, and its place is only rough.", "The lowest plasmon is taken as the first energy at which ε₁ rises through zero with an ε₂ under 2, or under 5 if that zero is sharp. The strongest peak of energy loss can lie far higher."], "caution": "The crystal's structure or ground state is in some doubt; see the notes after the results.", "values": {"unscreened_plasma_energy_of_free_electrons_eV": 3.59, "least_unscreened_plasma_energy_over_polarisations_eV": 3.13, "polarisation_of_plasmon_and_onset": "along c", "lowest_plasmon_eV": 2.53, "interband_onset_eV": null, "width_of_clear_window_above_plasmon_eV": 0.0, "reflectance_percent": {"450 nm": 10, "550 nm": 35, "633 nm": 50, "650 nm": 51}, "permittivity_at_633_nm": {"ε1": -3.5, "ε2": 6.0}, "dip_in_reflectance": {"wavelength_nm": 460, "reflectance_percent": 10}, "interband_ε2": {"0.5 eV": 25, "0.75 eV": 27, "1 eV": 21, "1.25 eV": 15, "1.5 eV": 12, "2 eV": 5.4, "3 eV": 2.4, "5 eV": 7.4}, "plasmonic_quality_−ε1/ε2_at_633_nm": 0.58, "colour_CIELAB": {"L*": 66, "a*": 8, "b*": 41, "C*": 42}, "sunlight_absorbed_by_an_opaque_piece_percent": 53, "daylight_through_a_10_nm_film_percent": 68, "width_of_hyperbolic_range_eV": 0.0, "absorption_of_a_small_sphere_in_water_um2_per_um3": {"400 to 700 nm": 27, "700 to 1350 nm": 11}, "mean_interband_ε2_from_800_to_2500_nm": 20}, "structure": {"cell": {"a": 3.808, "c": 6.577}, "sites": [["Sc", "2a", 0, 0, 0], ["Se", "2c", "1/3", "2/3", 0.25]], "relaxed_in": "r²SCAN", "starting_structure": "a calculated one from the Alexandria database"}, "ground_state": {"method": "r²SCAN", "program": "dft", "energy_above_hull_meV_per_atom": 26, "magnetic_order": "none"}, "notes_on_the_results": {"notes": ["The free electrons' plasma energy is 3.59 eV (3.1 across c and 4.4 along c). The plasmon is given for light polarised along c, where the crystal conducts best. With the transitions between bands, the lowest plasmon lies at 2.53 eV, where that polarisation's ε₁ rises through zero and ε₂, with the free electrons' part, is 2.1. With such a loss a zero counts only if its width is under a fifth of its energy, and this one's width is 0.41 eV. By axis, the lowest plasmons are: none under 8 eV (a zero at 2.29 eV is too damped) across c and 2.53 eV along c.", "Up to 8 eV, the mean ε₂ of the transitions between bands has a local peak of 8.8 at 6.6 eV. For light polarised along c, the ε₂ of the transitions between bands is already over 1 at 0.3 eV, the lowest energy that is looked at, so no onset is given. It is over 1 at the plasmon, so no clear window, in which it would stay under 1, opens there.", "At 633 nm, depending on the polarisation, it reflects 47% across c and 55% along c, a contrast of 8 points.", "Between 0.5 and 5 eV, a small sphere of it in water absorbs with its most prominent peak at 2.28 eV, where its cross-section for each volume is 44 μm² per μm³ and ε is −2.8 + 3.8i for the polarisation that absorbs most. The sphere's plasmon needs ε₁ near −3.5 and a small ε₂.", "From 6.52 eV to 7.25 eV, ε₁ is negative for one polarisation and positive for another, and that is the widest of several such stretches. But to count as hyperbolic it has to be larger in size than ε₂ in both, and no such range is 0.05 eV wide. Within that stretch it comes nearest at 6.71 eV, where ε is 1.9 + 8.5i across c and −1.8 + 8.0i along c.", "The remaining notes are on the crystal's structure and ground state.", "The crystal lies 26 meV per atom above another structure of this formula, one built by analogy with a form of ScTe, in space group P6_3/mmc too but with its atoms arranged differently."]}, "run_times": {"this_property": ["r²SCAN single point with independent-particle optics (4 atoms, 1,008 k-points, 35 empty bands): 8.7 min on 4 vCPUs (AMD EPYC)."]}}